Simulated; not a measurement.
{"formula": "TiNbMoIr", "space_group": "F-43m", "property": "optical response and colour of a metal", "method": {"name": "r²SCAN", "program": "dft", "known_error": "In our tests on 21 metals, its reflectance near 633 nm missed the measured one by 4 percentage points in the median, but by 19 to 28 in copper, TiN and AuAl₂, and in an earlier test by 38 in VN."}, "notes": ["The spectrum is that of independent particles, without local fields or spin–orbit coupling. The free electrons' damping isn't calculated, but taken as 0.1 eV. The transitions between bands are smeared by 0.1 eV, and their lifetimes, which would smooth peaks and dips, are left out.", "A reflectance is a flat surface's at normal incidence, and the colour is that of its mirror reflection in daylight. They and ε are means over polarisations. The film is free-standing and has that mean ε, and the sunlight is AM1.5G. The sphere is far smaller than the wavelength, and a value for a range is a mean over photon energy.", "The lowest plasmon is taken as the first energy at which ε₁ rises through zero with an ε₂ under 2, or under 5 if that zero is sharp. The strongest peak of energy loss can lie far higher. Over 8 eV ε₁ often grazes zero, so the plasmon can be many eV wide, and another zero could have counted. Its energy hasn't been tested against measurement."], "values": {"unscreened_plasma_energy_of_free_electrons_eV": 4.0, "lowest_plasmon_eV": 14.45, "interband_onset_eV": null, "reflectance_percent": {"450 nm": 63, "550 nm": 63, "633 nm": 69, "650 nm": 68}, "permittivity_at_633_nm": {"ε1": 2.2, "ε2": 59}, "interband_ε2": {"0.5 eV": 22, "0.75 eV": 46, "1 eV": 39, "1.25 eV": 26, "1.5 eV": 37, "2 eV": 54, "3 eV": 29, "5 eV": 16}, "colour_CIELAB": {"L*": 84, "a*": 3, "b*": 2, "C*": 4}, "sunlight_absorbed_by_an_opaque_piece_percent": 38, "daylight_through_a_10_nm_film_percent": 10, "absorption_of_a_small_sphere_in_water_um2_per_um3": {"400 to 700 nm": 7.2, "700 to 1350 nm": 2.4}, "mean_interband_ε2_from_800_to_2500_nm": 35}, "structure": {"cell": {"a": 6.31}, "sites": [["Ti", "4a", 0, 0, 0], ["Nb", "4b", 0.5, 0.5, 0.5], ["Mo", "4c", 0.25, 0.25, 0.25], ["Ir", "4d", 0.75, 0.75, 0.75]], "relaxed_in": "r²SCAN", "starting_structure": "a calculated one from the Open Quantum Materials Database"}, "ground_state": {"method": "r²SCAN", "program": "dft", "energy_above_hull_meV_per_atom": 0, "magnetic_order": "none"}, "notes_on_the_results": {"notes": ["The mean ε₁ first rises through zero at 0.51 eV, but with an ε₂ of 34 that is too damped to count as a plasmon. The lowest zero that is sharp, or has little loss, is the plasmon at 14.45 eV.", "Up to 8 eV, the mean ε₂ of the transitions between bands has local peaks of 54 at 0.8 eV and 63 at 1.9 eV. It is already over 1 at 0.3 eV, the lowest energy that is looked at, so no onset is given. A clear window, in which it stays under 1 just above the plasmon, is looked for only where the plasmon lies under 5 eV.", "The absorption of a small sphere of it in water has no strong, clear peak between 0.5 and 5 eV, but rises to 31 μm² per μm³ by 5 eV. The sphere's plasmon needs ε₁ near −3.5 and a small ε₂."]}, "run_times": {"this_property": ["r²SCAN single point with independent-particle optics (4 atoms, 1,024 k-points, 69 bands, k·p interpolation between the k-points): 31 s on 4 vCPUs (AMD EPYC)."]}}